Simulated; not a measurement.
{"formula": "Li2IrO3", "space_group": "P-1", "property": "relaxed structure and ground state", "method": {"name": "optB88-vdW", "program": "VASP 6.6.1", "in_general": "The crystal is relaxed with density functional theory in VASP, a plane-wave PAW code, using optB88-vdW, a nonlocal van der Waals functional, with spin. DFT starts from a learned potential's guess (PET-MAD or PET-OMat) where that lies near the starting structure, and from the starting structure too where the guess goes far. A few collinear magnetic orders are tried wherever a moment survives, and the relaxation keeps the starting symmetry unless such an order lowers it. All this is at 0 K, for perfectly ordered crystals, without zero-point energy, spin–orbit coupling or a Hubbard U. VASP gives the energies, forces and stresses, and our own optimiser moves the atoms and the cell, with the stress corrected for the finite cutoff."}, "structure": {"cell": {"a": 4.999, "b": 5.008, "c": 5.084, "alpha": 81.27, "beta": 71.72, "gamma": 64.47}, "sites": [["Li", "1a", 0, 0, 0], ["Li", "1f", 0.5, 0, 0.5], ["Li", "2i", 0.1531, 0.6826, 0.5022], ["Ir", "2i", 0.3456, 0.3453, 0.998], ["O", "2i", 0.0725, 0.3474, 0.7778], ["O", "2i", 0.2692, 0.0042, 0.2225], ["O", "2i", 0.4072, 0.6813, 0.7396]], "relaxed_in": "optB88-vdW", "starting_structure": "a calculated one from the Open Quantum Materials Database", "before_relaxation": {"space_group": "C2/m", "cell": {"a": 5.083, "b": 8.891, "c": 5.096, "beta": 109.39}, "sites": [["Li", "2a", 0, 0, 0], ["Li", "2d", 0, 0.5, 0.5], ["Li", "4g", 0, 0.3411, 0], ["Ir", "4h", 0, 0.1682, 0.5], ["O", "4i", 0.2366, 0, 0.7368], ["O", "8j", 0.2483, 0.1704, 0.2579]]}}, "values": {"volume_Å3_per_atom": 9.09, "density_g_per_cm3": 7.74, "formation_energy_eV_per_atom": -1.628, "band_gap_eV": 0.31, "least_direct_gap_eV": 0.32, "magnetic_order": "none"}, "notes_on_the_results": {"notes": ["Relaxed Li₂IrO₃: space group P-1, 12 atoms in the primitive cell, 9.09 Å³ per atom, 7.74 g/cm³", "The crystal began in space group C2/m with 12 atoms in the primitive cell, and lost some of that symmetry.", "Neighbours: Li1 has 6 O (2 at 2.02, 2 at 2.03 and 2 at 2.14 Å) [LiO₆ octahedron]. Li2 has 6 O (2 at 1.99, 2 at 2.08 and 2 at 2.29 Å) [LiO₆ octahedron, uneven bonds, angles 86 to 94°]. Li3 has 6 O at 2.01 to 2.28 Å [LiO₆ octahedron, uneven bonds, angles 85 to 97°]. Ir has 6 O at 2.01 to 2.09 Å and 1 Ir at 2.62 Å [IrO₆ octahedron, angles 81 to 100°]. O1 and O2 have 2 Ir at 2.01 to 2.09 Å and 4 Li at 2.02 to 2.29 Å. O3 has 4 Li at 1.99 to 2.28 Å and 2 Ir at 2.04 Å. The shortest Li–Li distance is 2.81 Å and Li–Ir 2.92 Å.", "Formation energy: −1.628 eV per atom, from bcc Li (space group Im-3m), fcc Ir (space group Fm-3m) and O₂ molecules.", "Magnetism: no moments. This structure was reached by a start whose moments died as it relaxed, and no other start with spin was tried on it.", "This is the lowest state found from 14 collinear starts. On the structure relaxed from parallel spins, rougher runs with fewer k-points give the states these energies in meV per Ir, by the share of Ir–Ir pairs that are opposed: none at 2.92 Å, none at 3.03 Å and all at 5.13 Å (0.5 μB on Ir), −0.9; parallel (0.5 μB on Ir), 0; none at 2.92 Å, all at 3.03 Å and none at 5.13 Å (0.4 μB on Ir), +9.6; none at 2.92 Å, all at 3.03 Å and all at 5.13 Å (0.4 μB on Ir), +10.1. With each relaxed and with the full k-points, this state lies 122 meV per Ir below parallel spins. Parallel spins relaxed to another structure, so that difference includes the change of structure. The list leaves out further states, from +14.2 up.", "Band gap (optB88-vdW): 0.31 eV, indirect, from a point near k = (−0.19, 0.24, 0.33) to the zone-boundary point k = (0, 0.5, 0.5). The least direct gap is 0.32 eV, at the zone-boundary point k = (0, 0.5, 0.5). Here k is in the reciprocal axes of the conventional cell."]}, "run_times": {"this_calculation": ["VASP, optB88-vdW single point, 13 runs (12 atoms): from 41 s (36 k-points, spin-polarised, light settings) to 4.2 min (8×8×8 k-mesh, spin-polarised) on 16 vCPUs, summing to 21 min.", "VASP, optB88-vdW single point, 13 runs: from 86 s (24 atoms, 60 k-points, spin-polarised, light settings) to 11 min (48 atoms, 48 k-points, spin-polarised, light settings) on 32 vCPUs, summing to 42 min.", "The learned potential PET-OMat, finite-difference Hessian to precondition DFT's relaxation, 5 runs: from 11 s (24 atoms) to 12 s (12 atoms) on 4 vCPUs, summing to 58 s.", "VASP, optB88-vdW relaxation, 3 runs (12 atoms): from 3.4 min (192 k-points, 5 steps) to 11 min (192 k-points, spin-polarised, 4 steps) on 16 vCPUs, summing to 25 min.", "VASP, optB88-vdW relaxation, 2 runs (24 atoms, 108 k-points, spin-polarised, 13 steps): 45 to 49 min each on 32 vCPUs (AMD EPYC).", "VASP, optB88-vdW single point with band energies (12 atoms, 210 k-points, bands at 644 k-points): 5.5 min on 16 vCPUs (AMD EPYC).", "Together these used 87 vCPU-hours."]}}